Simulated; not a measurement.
{"formula": "CdI", "space_group": "P-3m1", "property": "Bader charges", "method": {"name": "r²SCAN+rVV10, with Bader's analysis of the density", "program": "our DFT code", "known_error": "In our tests on over 100 crystals, our DFT code's and VASP's mean charges of an element differed by 0.01 e in the median, and by about 0.3 e at most, in perchlorates, where our DFT code's match a calculation with all the electrons."}, "notes": ["A Bader charge is not an oxidation state: in a salt it's usually smaller, and in an alloy it also counts how the atoms share the space.", "Our own script averages the atoms' charges, and gives any maximum of the density on a bond between two like atoms of a non-metal or metalloid to those atoms.", "The values leave out spin–orbit coupling.", "The remaining notes are on the crystal's structure and ground state.", "The gap of a halide in r²SCAN+rVV10 is typically 25 to 35% too narrow, by our tests.", "With spin–orbit coupling a gap in r²SCAN+rVV10 is usually too narrow, so it needn't be nearer the real one than the gap without."], "values": {"mean_charges_e": {"Cd": 0.45, "I": -0.45}, "mean_basin_volumes_Å3": {"Cd": 28.3, "I": 45.7}}, "structure": {"cell": {"a": 4.26, "c": 9.432}, "sites": [["Cd", "2c", 0, 0, 0.1408], ["I", "2d", "1/3", "2/3", 0.3162]], "relaxed_in": "r²SCAN+rVV10", "starting_structure": "a calculated one from the Alexandria database"}, "ground_state": {"method": "r²SCAN+rVV10", "program": "our DFT code", "energy_above_hull_meV_per_atom": 57, "magnetic_order": "none"}, "notes_on_the_results": {"notes": ["The remaining notes are on the crystal's structure and ground state.", "The crystal's relaxation began in space group C2/m with 4 atoms in the primitive cell, and ended within 0.03 Å of the higher symmetry of space group P-3m1."]}, "run_times": {"this_property": ["Our DFT code, r²SCAN+rVV10 single point with Bader charges (4 atoms, 240 k-points): 26 s on 4 vCPUs (Intel Xeon)."]}}